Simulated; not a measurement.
{"formula": "BaSr(SO4)2", "space_group": "P-3m1", "property": "relaxed structure and formation energy", "method": {"name": "r²SCAN", "program": "our DFT code", "known_error": "On oxides and halides in our tests, it missed measured formation enthalpies by 0.07 eV per atom and volumes by 1% on average. Its competing phases and elements may have used any of our builds. Put on one zero, their energies agreed within 0.13 meV per atom in nine of ten, but about one magnetic run in fifty ended in another state."}, "notes": ["The hull is built from a list of measured and predicted phases of these elements, in the same method. Most of those were relaxed by a learned potential and then loosely by DFT, which in a few left the potential's cell as it was.", "A label such as O1 counts that element's sites, in the structure's order.", "Our list of phases has no other structure of this formula, so none was compared.", "The gap in r²SCAN is typically 20 to 30% too narrow, by our tests."], "caution": "Some of these results are doubtful; see the notes after them.", "structure": {"cell": {"a": 5.41, "c": 8.032}, "sites": [["Ba", "1a", 0, 0, 0], ["Sr", "1b", 0, 0, 0.5], ["S", "2d", "1/3", "2/3", 0.2185], ["O", "2d", "1/3", "2/3", 0.035], ["O", "6i", 0.1845, 0.8155, 0.2806]], "relaxed_in": "r²SCAN", "before_relaxation": {"source": "a calculated one from the Alexandria database", "space_group": "P-3m1", "cell": {"a": 5.462, "c": 8.153}, "sites": [["Ba", "1a", 0, 0, 0], ["Sr", "1b", 0, 0, 0.5], ["S", "2d", "1/3", "2/3", 0.2215], ["O", "2d", "1/3", "2/3", 0.0397], ["O", "6i", 0.1847, 0.8153, 0.2832]]}}, "values": {"formation_energy_eV_per_atom": -2.377, "energy_above_hull_meV_per_atom": 62, "cohesive_energy_eV_per_atom": 5.08, "band_gap_eV": 5.64, "gap_is_direct": true, "least_direct_gap_eV": 5.64, "density_g_per_cm3": 3.4, "volume_Å3_per_atom": 16.97, "magnetic_order": "none", "dimensions_of_bonding": 3, "is_polar": false, "nearest_neighbours_Å": {"S–O": 1.47, "Sr–O": 2.47, "Ba–O": 2.84}, "neighbours": {"Ba": "12 O (6 at 2.84 and 6 at 3.14 Å)", "Sr": "6 O at 2.47 Å", "S": "4 O (1 at 1.47 and 3 at 1.48 Å)", "O1": "1 S at 1.47 Å and 3 Ba at 3.14 Å", "O2": "1 S at 1.48 Å, 1 Sr at 2.47 Å and 1 Ba at 2.84 Å"}, "lowest_mixture_of_other_formulas": [{"formula": "BaSO4", "space_group": "Pnma", "share_of_atoms": 0.5, "formation_energy_eV_per_atom": -2.453, "structure_is_from": "the Materials Project"}, {"formula": "SrSO4", "space_group": "P2_1/c", "share_of_atoms": 0.5, "formation_energy_eV_per_atom": -2.424, "structure_is_by_analogy": true}], "energy_above_that_mixture_meV_per_atom": 62}, "repeats": [{"of": "relaxation and ground state", "report": ["VASP relaxed BaSr(SO₄)₂ again in r²SCAN, from our DFT code's structure but with its own starting spins, with VASP's own PAW files and energies of the elements. Our DFT code's values are in brackets.", "It has space group P-3m1, with a = 5.408 Å (5.410 Å), c = 8.031 Å (8.032 Å), and no atom shifted by more than 0.004 Å within the cell.", "Formation energy: −2.377 eV per atom (−2.377).", "Volume: 16.95 Å³ per atom (16.97).", "Gap: 5.63 eV (5.64)."], "run_times": {"this_calculation": ["The learned potential PET-OMat, finite-difference Hessian to precondition DFT's relaxation (12 atoms): 14 s on 4 vCPUs (AMD EPYC)."]}}], "notes_on_the_results": {"notes": ["A learned potential took the relaxation's first steps, and DFT finished it. Its relaxation looked for no distortion of lower symmetry, except any that an order of spins or orbitals brings. A separate calculation of its harmonic phonons, in the same method, gave an imaginary mode. That may mean that the crystal would distort at 0 K. These values are for the structure as given.", "Through its 12 O, Ba shares faces with 2 Sr, and edges with 6 Ba and 6 S. Through its 6 O, Sr shares faces with 2 Ba, and corners with 6 S. Through its 4 O, S shares edges with 3 Ba, and corners with 3 Sr.", "The formation energy is relative to bcc Ba, fcc Sr (ferromagnetic in r²SCAN, unlike the real metal; the moments lower that metal by about 8 meV per Sr atom), orthorhombic S₈ and O₂ molecules.", "The SrSO₄ in the mixture lies 2 meV per atom below a measured form, which is in space group Pnma (COD 9004483).", "No moments survive from a start with parallel spins.", "The band gap is direct, at Γ."]}, "run_times": {"relaxation_and_ground_state": ["The learned potential PET-MAD, first guess at the structure, which DFT may not use (12 atoms): 12 s on 4 vCPUs (Intel Xeon).", "Our DFT code, r²SCAN single point, 2 runs (12 atoms): 10 s (240 k-points) and 11 s (75 k-points, spin-polarised) on 4 vCPUs (AMD EPYC).", "Our DFT code, r²SCAN relaxation (12 atoms, 75 k-points, 5 steps): 11 s on 4 vCPUs (AMD EPYC).", "Our DFT code, r²SCAN single point with band energies, 2 runs (12 atoms, 75 k-points): 6 s (bands at 7 k-points) and 10 s (bands at 38 k-points) on 4 vCPUs (AMD EPYC).", "Together these used 4.0 vCPU-minutes."]}}